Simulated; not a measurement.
{"formula": "La2Rh4InGe3", "space_group": "P-4m2", "property": "relaxed structure and formation energy", "method": {"name": "r²SCAN", "program": "dft", "known_error": "On alloys and other crystals with few anions or none in our tests, it missed measured formation enthalpies by 0.05 eV per atom and volumes by 1.5% on average. Its competing phases and elements may have used any of our builds. Put on one zero, their energies agreed within 0.13 meV per atom in nine of ten, but about one magnetic run in fifty ended in another state."}, "notes": ["A learned potential took the relaxation's first steps, and DFT finished it. No distortion of lower symmetry was looked for, except any that an order of spins or orbitals brings, so the crystal may be unstable against one.", "The hull is built from a list of measured and predicted phases of these elements, in the same method. Most of those were relaxed by a learned potential and then loosely by DFT, which in a few left the potential's cell as it was.", "In our tests the cohesive energies of 22 transition metals missed by 0.4 eV per atom on average, and a compound carries its elements' errors in proportion.", "The states at the Fermi level are averaged over about 0.1 eV.", "A label such as Rh1 counts that element's sites, in the structure's order.", "The formation energy is relative to double hcp La, fcc Rh, tetragonal In and diamond Ge.", "Our list of phases has no other structure of this formula, so none was compared."], "values": {"formation_energy_eV_per_atom": -0.877, "energy_above_hull_meV_per_atom": 34, "cohesive_energy_eV_per_atom": 5.24, "band_gap_eV": 0.0, "states_at_fermi_level_per_eV_per_atom": 0.66, "unenhanced_sommerfeld_coefficient_mJ_per_K2_per_mol_of_atoms": 1.56, "density_g_per_cm3": 8.8, "volume_Å3_per_atom": 19.29, "magnetic_order": "none", "dimensions_of_bonding": 3, "is_polar": false, "nearest_neighbours_Å": {"Rh–Ge": 2.44, "Rh–In": 2.63, "La–Rh": 3.24}, "neighbours": {"La": "8 Rh (4 at 3.24 and 4 at 3.36 Å), 6 Ge (4 at 3.30 and 2 at 3.42 Å) and 2 In at 3.42 Å [1 more Ge at 3.87 Å]", "Rh1 and Rh2": "4 Ge at 2.50 Å, 4 Rh at 3.03 Å and 4 La at 3.36 Å", "Rh3": "3 Ge (1 at 2.44 and 2 at 2.63 Å), 2 In at 2.63 Å and 4 La at 3.24 Å", "In": "4 Rh at 2.63 Å, 4 Ge at 3.03 Å and 4 La at 3.42 Å [distorted cuboctahedron]", "Ge1": "4 Rh at 2.63 Å, 4 In at 3.03 Å and 4 La at 3.42 Å [distorted cuboctahedron]", "Ge2": "5 Rh (1 at 2.44 and 4 at 2.50 Å) and 4 La at 3.30 Å [1 more La at 3.87 Å]"}, "shortest_distances_of_other_pairs_Å": {"Ge–Ge": 3.97}, "lowest_mixture_of_other_formulas": [{"formula": "LaRh2Ge2", "space_group": "I4/mmm", "share_of_atoms": 0.5, "formation_energy_eV_per_atom": -0.967, "structure_is_from": "the Materials Project"}, {"formula": "LaRh3Ge2", "space_group": "Imma", "share_of_atoms": 0.3, "formation_energy_eV_per_atom": -0.911, "structure_is_by_analogy": true}, {"formula": "LaRhIn2", "space_group": "Cmcm", "share_of_atoms": 0.2, "formation_energy_eV_per_atom": -0.772, "structure_is_from": "the Materials Project"}], "energy_above_that_mixture_meV_per_atom": 34}, "structure": {"cell": {"a": 4.286, "c": 10.502}, "sites": [["La", "2g", 0, 0.5, 0.2465], ["Rh", "1a", 0, 0, 0], ["Rh", "1b", 0.5, 0.5, 0], ["Rh", "2g", 0, 0.5, 0.6456], ["In", "1c", 0.5, 0.5, 0.5], ["Ge", "1d", 0, 0, 0.5], ["Ge", "2g", 0, 0.5, 0.878]], "relaxed_in": "r²SCAN", "before_relaxation": {"source": "a calculated one from the Alexandria database", "space_group": "P-4m2", "cell": {"a": 4.297, "c": 10.64}, "sites": [["La", "2g", 0, 0.5, 0.2463], ["Rh", "1a", 0, 0, 0], ["Rh", "1b", 0.5, 0.5, 0], ["Rh", "2g", 0, 0.5, 0.6465], ["In", "1c", 0.5, 0.5, 0.5], ["Ge", "1d", 0, 0, 0.5], ["Ge", "2g", 0, 0.5, 0.8775]]}}, "notes_on_the_results": {"notes": ["No lower state came from starting with parallel or opposed spins."]}, "run_times": {"relaxation_and_ground_state": ["The learned potential PET-MAD, first guess at the structure, which DFT may not use (10 atoms): 17 s on 4 vCPUs (AMD EPYC).", "r²SCAN single point, 18 runs (10 atoms): from 12 s (192 k-points, light settings) to 32 s (192 k-points, spin-polarised, light settings) on 4 vCPUs (AMD EPYC), summing to 5.8 min.", "r²SCAN single point, 2 runs (20 atoms, spin-polarised, light settings): 15 s (98 k-points) and 31 s (128 k-points) on 16 vCPUs (AMD EPYC).", "r²SCAN relaxation (10 atoms, 196 k-points, 6 steps): 33 s on 4 vCPUs (AMD EPYC).", "r²SCAN single point with band energies (10 atoms, 256 k-points, bands at 115 k-points): 13 s on 16 vCPUs (AMD EPYC).", "Together these used 42 vCPU-minutes."]}}